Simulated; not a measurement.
{"formula": "Ba(OH)I", "space_group": "Pnma", "property": "surface energy and band edges", "of": {"face": "(1 0 0)", "termination": "I, with O at 0.81 Å beneath it as cut"}, "method": {"name": "r²SCAN+rVV10 on a slab, with HSE06 for the band edges that are marked so", "program": "dft", "known_error": "In our tests on ten faces, ionisation energies were on average 0.4 eV off in HSE06 and 0.8 in r²SCAN, and up to 1.1 and 1.7 too low (MgO), and seven faces' affinities 0.3 and 0.4 eV off on average, and up to 0.9 and 1.2; the surface energy is untested."}, "notes": ["The band edges are the crystal's own, and leave out the face's states in the gap.", "The cut breaks 8.1 Ba–I (3.70 Å) and 4.1 Ba–O (2.61 Å) bonds per nm², for the two new faces together.", "The slab is bare and stoichiometric. A learned potential (PET-OMat) chose its cut and starting positions, from which r²SCAN+rVV10 relaxed it, with its middle held. A reconstruction may have been missed.", "The remaining notes are on the crystal's structure and ground state.", "The gap in r²SCAN+rVV10 is typically 20 to 30% too narrow, by our tests.", "With spin–orbit coupling a gap in r²SCAN+rVV10 is usually too narrow, so it needn't be nearer the real one than the gap without."], "values": {"surface_energy_J_per_m2": 0.48, "ionisation_energy_eV": 6.87, "electron_affinity_eV": 2.16, "ionisation_energy_hse06_eV": 7.28, "electron_affinity_hse06_eV": 2.01, "gap_at_face_eV": 3.9, "filled_surface_states_above_valence_top_eV": 0.81, "tensile_surface_stress_averaged_over_directions_N_per_m": 0.1, "outer_atoms_move_out_from_slab_middle_A": {"I": -0.08}}, "structure": {"cell": {"a": 7.981, "b": 4.481, "c": 11.002}, "sites": [["Ba", "4c", 0.1884, 0.25, 0.0813], ["O", "4c", 0.3676, 0.25, 0.4646], ["H", "4c", 0.285, 0.25, 0.4005], ["I", "4c", 0.4695, 0.25, 0.8195]], "relaxed_in": "r²SCAN+rVV10", "starting_structure": "a calculated one from the Materials Project", "slab": {"atoms": 48, "thickness_A": 23.9, "surface_cell": {"a": 4.48, "b": 11.0, "gamma": 90.0}}}, "ground_state": {"method": "r²SCAN+rVV10", "program": "dft", "energy_above_hull_meV_per_atom": 0, "magnetic_order": "none"}, "notes_on_the_results": {"notes": ["The values leave out spin–orbit coupling, which takes the crystal's gap from 4.71 to 4.43 eV, and can move both band edges.", "Another cut of this face gives 0.39 J/m²."]}, "run_times": {"this_property": ["The learned potential PET-OMat, first guess at the structure, which DFT may not use (16 atoms): 9 s on 4 vCPUs (AMD EPYC).", "The learned potential PET-OMat, screening and relaxations of candidate slabs, 3 runs (at most 128 atoms): from 48 s (1 face) to 6.0 min (13 faces) on 16 vCPUs, summing to 7.7 min.", "r²SCAN+rVV10 relaxation in a fixed cell, 8 runs (cell with vacuum): from 15 s (16 atoms, 12 k-points, 6 steps) to 64 s (32 atoms, 8 k-points, 6 steps) on 16 vCPUs, summing to 5.0 min.", "r²SCAN+rVV10 single point, 8 runs (cell with vacuum): from 15 s (32 atoms, 6 k-points) to 61 s (48 atoms, 10 k-points) on 16 vCPUs, summing to 4.1 min.", "r²SCAN+rVV10 single point, 7 runs: from 13 s (16 atoms, 45 k-points) to 44 s (32 atoms, 6 k-points, cell with vacuum) on 4 vCPUs (Intel Xeon), summing to 2.6 min.", "r²SCAN+rVV10 single point with band energies, 4 runs (cell with vacuum): from 42 s to 2.7 min (both of those: 48 atoms, 10 k-points, bands at 21 k-points) on 16 vCPUs, summing to 6.0 min.", "r²SCAN+rVV10 single point with band energies, 2 runs (16 atoms, bands at 1 k-point): 12 s (20 k-points) and 14 s (30 k-points) on 4 vCPUs (Intel Xeon).", "HSE06 single point with band energies (16 atoms, 20 k-points, bands at 3 k-points): 27 s on 16 vCPUs (Intel Xeon).", "HSE06 single point, 4 runs (cell with vacuum): from 25 s (16 atoms, 6 k-points) to 1.7 min (32 atoms, 6 k-points) on 16 vCPUs, summing to 4.0 min.", "Together these used 7.5 vCPU-hours.", "These runs were for 4 cuts of its faces together."]}}